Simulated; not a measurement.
{"formula": "Pt7InGe2Bi2", "space_group": "I4/mmm", "property": "plasma frequency and Fermi velocity", "method": {"name": "r²SCAN", "program": "The DFT code and BoltzTraP2 26.3.1", "known_error": "In our tests on 28 metals, its plasma frequencies missed the measured ones by 13% in the median and were mostly too high, most of all in the magnets Fe and FeSn, at 1.7 and 2.6 times the measured."}, "notes": ["BoltzTraP2 interpolated the bands from 11760 irreducible k-points. The sums over the Fermi surface are at 300 K, without spin–orbit coupling. The plasma frequency is Drude's, unscreened. All electrons are taken to have one mean free path λ, which isn't calculated. Correlations that make electrons heavier are left out."], "structure": {"cell": {"a": 3.952, "c": 30.692}, "sites": [["Pt", "2a", 0, 0, 0], ["Pt", "4e", 0, 0, 0.1968], ["Pt", "8g", 0, 0.5, 0.0687], ["In", "2b", 0, 0, 0.5], ["Ge", "4e", 0, 0, 0.1176], ["Bi", "4e", 0, 0, 0.2892]], "relaxed_in": "r²SCAN", "starting_structure": "a calculated one from the Alexandria database"}, "values": {"plasma_frequency_eV": 4.6, "rms_fermi_velocity_1e5_m_per_s": 5.53, "resistivity_times_mean_free_path_1e-16_ohm_m2": 15.0, "lowest_plasma_frequency_eV": 3.11, "highest_plasma_frequency_eV": 5.18, "resistivity_times_mean_free_path_along_best_axis_1e-16_ohm_m2": 12.2, "resistivity_times_mean_free_path_along_worst_axis_1e-16_ohm_m2": 27.1}, "ground_state": {"method": "r²SCAN", "program": "dft", "energy_above_hull_meV_per_atom": 60, "magnetic_order": "none"}, "notes_on_the_results": {"notes": ["The plasma frequency is 5.18 eV in the ab plane and 3.11 along c, with a root mean square of 4.60. On their own k-mesh, these sums have 0.53 states per eV and atom at the Fermi level.", "The resistivity times λ is 12.2 × 10⁻¹⁶ Ω m² in the ab plane and 27.1 along c, with a harmonic mean of 15.0."]}, "run_times": {"this_property": ["r²SCAN single point with band energies (12 atoms, 200 k-points, bands at 40 k-points): 49 s on 4 vCPUs (Intel Xeon).", "r²SCAN single point with band energies, 29 runs (12 atoms, 200 k-points): from 13 s (bands at 119 k-points) to 73 s (bands at 800 k-points) on 16 vCPUs, summing to 19 min.", "BoltzTraP2, band interpolation and Boltzmann transport, 5 runs (12 atoms): from 5 s (10 bands, 40 irreducible k-points) to 20 s (11 bands, 1,419 irreducible k-points) on 4 vCPUs (Intel Xeon), summing to 50 s.", "BoltzTraP2, band interpolation and Boltzmann transport, 2 runs (12 atoms, 11 bands): 78 s (4,000 irreducible k-points) and 13 min (11,760 irreducible k-points) on 32 vCPUs.", "Together these used 13 vCPU-hours."]}}